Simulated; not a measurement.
{"formula": "SrPdO3", "space_group": "P6_3mc", "property": "electric field gradients and quadrupole couplings", "method": {"name": "r²SCAN", "program": "dft", "known_error": "In our tests on 74 crystals, 83 quadrupole couplings of various elements lay typically 10% from the measured ones, and within 25% four times in five, though small ones can be far off."}, "notes": ["The gradients are for atoms at rest. Vzz is the tensor's principal value of largest size. A coupling is the size of eQVzz/h, for the isotope's tabulated quadrupole moment Q (Stone, IAEA, INDC(NDS)-0833, 2021).", "The remaining notes are on the crystal's structure and ground state.", "In our tests on compounds of Rh, Ir, Pd, Pt or Au with oxygen or a halogen, the gap in r²SCAN was typically 30 to 50% narrower than HSE06's, which may itself be too wide."], "structure": {"cell": {"a": 5.5, "c": 5.32}, "sites": [["Sr", "2b", "1/3", "2/3", 0], ["Pd", "2a", 0, 0, 0.123], ["O", "6c", 0.1576, 0.8424, 0.3698]], "relaxed_in": "r²SCAN", "starting_structure": "a calculated one from the Open Quantum Materials Database"}, "values": {"sites": {"Sr": {"Vzz_1e21_V_per_m2": 2.52, "asymmetry": 0.0, "isotope": "87Sr", "quadrupole_coupling_size_MHz": 18.6, "highest_NQR_line_MHz": 3.1}, "Pd": {"Vzz_1e21_V_per_m2": null}, "O": {"Vzz_1e21_V_per_m2": -12.8, "asymmetry": 0.21, "Vzz_axis": "at right angles to c", "isotope": "17O", "quadrupole_coupling_size_MHz": 7.93, "highest_NQR_line_MHz": 2.36}}}, "ground_state": {"method": "r²SCAN", "program": "dft", "energy_above_hull_meV_per_atom": 33, "magnetic_order": "none"}, "notes_on_the_results": {"notes": ["In 10²¹ V/m², Vzz comes out as +2.64 (asymmetry 0.00) at Pd. That isn't given as a value, since it's what is left of large parts that cancel, on which our codes have disagreed.", "By Löwdin's projections, O's p orbital along the axis of Vzz holds 1.84 electrons, and the two across it 1.52 each on average. These counts move charge from anions to cations, so they compare only between sites with like neighbours, and to about 0.03 electron. In our tests such counts followed large changes of a gradient, but not always those of about 10%.", "The remaining notes are on the crystal's structure and ground state.", "Another structure of this formula, one from OQMD in space group C222_1, lies 24 meV per atom below the crystal."]}, "run_times": {"this_property": ["r²SCAN single point with electric field gradients (10 atoms, 7×7×7 k-mesh): 9 s on 4 vCPUs (AMD EPYC).", "r²SCAN single point (10 atoms, 7×7×7 k-mesh): 11 s on 4 vCPUs (AMD EPYC).", "Together these used 80 vCPU-seconds."]}}